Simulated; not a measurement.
{"formula": "NaI", "space_group": "Fm-3m", "property": "the optical frequencies, with the atoms that move in each", "method": {"name": "lattice dynamics at Γ, starting from the crystal as relaxed in B3LYP", "program": "our DFT code", "run_in": "B3LYP", "as_run": ["Our DFT code calculated the vibrations at Γ by perturbation theory in B3LYP, for the relaxed crystal."], "in_general": "The harmonic frequencies at the zone centre of the primitive cell are calculated in the ground state's own method and magnetic order, for a metal or an insulator. They leave out the longitudinal shift, anharmonicity and the rest of the zone, so they can't show that a crystal is stable. Against 15 or more crystals' measurements, r²SCAN's and HSE06's highest frequency was typically 2 or 3% off, more if soft. Our DFT code gives the force constants, or VASP the forces on displaced atoms, from which our own scripts take them. The scripts impose the crystal's symmetry and the acoustic sum rule, and find the modes."}, "notes": ["Our DFT code calculated the vibrations at Γ by perturbation theory in B3LYP, for the relaxed crystal."], "structure": {"cell": {"a": 6.586}, "sites": [["Na", "4a", 0, 0, 0], ["I", "4b", 0.5, 0.5, 0.5]], "relaxed_in": "B3LYP", "starting_structure": "a measured one from the Crystallography Open Database"}, "values": {"lowest_optical_vibration_at_Γ_in_cm⁻¹": 91, "highest_vibration_at_Γ_without_the_longitudinal_shift_in_cm⁻¹": 91}, "notes_on_the_results": {"notes": ["Optical vibrations at Γ in cm⁻¹: 91 (×3). Its kinetic energy is 85% Na and 15% I. In a polar crystal these are the transverse frequencies.", "Each element's frequency in cm⁻¹, if one of its atoms moved in every primitive cell, all in step, with the other atoms held, as a root mean square over sites and directions: Na 84 and I 36. The root mean square of all the frequencies at Γ, with the three acoustic ones as zero, is 64 cm⁻¹."]}, "run_times": {"this_calculation": ["Our DFT code, B3LYP DFPT Γ-point phonons with their ground state (2 atoms, 5×5×5 k-mesh): 12 s on 16 vCPUs (Intel Xeon)."]}}